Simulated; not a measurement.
{"material": "amorphous Si₆₁Ca₂₀La₁₉ oxide", "nominal_atomic_percent": {"Ca": 7.39, "La": 7.02, "O": 63.03, "Si": 22.55}, "how_its_cells_were_made": "The learned potential PET-MAD-S 1.6 cooled 6 melts of about 101 atoms (starting temperature 3600 to 4300 K) at 79 to 94 K/ps, with its pressure corrected to DFT's, to 45% of their starting temperature, and then to 300 K in a few ps. VASP, in r²SCAN+rVV10 without spin, then relaxed each glass's atoms and volume at 0 K. Springs kept the hot anions from pairing. So fast a quench leaves more disorder than a real glass has, and the composition may really crystallise or unmix.", "cell": "Number 2 of 6. One cell's values scatter about the glass's.", "atoms_in_the_cell": {"Ca": 8, "La": 6, "O": 63, "Si": 23}, "structure": {"method": "A learned potential's quench, last relaxed in r²SCAN+rVV10 by our DFT code.", "cubic_cell_side_angstrom": 11.13, "positions_angstrom": {"Ca": [[5.7, 9.57, 10.84], [11.06, 10.93, 1.93], [4.59, 1.85, 2.15], [3.92, 5.89, 10.02], [10.44, 3.29, 7.08], [0.35, 6.46, 5.1], [1.58, 1.99, 4.49], [7.91, 3.33, 4.43]], "La": [[1.25, 7.63, 0.63], [4.35, 0.48, 6.47], [8.53, 1.38, 10.27], [5.08, 7.67, 7.15], [4.15, 8.71, 3.12], [2.12, 2.76, 10.59]], "O": [[1.32, 5.2, 7.0], [2.69, 11.01, 4.57], [8.15, 6.2, 1.32], [3.55, 4.43, 6.08], [10.55, 9.84, 8.19], [1.92, 9.66, 1.52], [8.29, 8.08, 3.12], [5.24, 7.03, 4.53], [8.58, 7.41, 7.68], [9.53, 3.75, 2.93], [0.65, 4.18, 4.24], [9.47, 1.19, 8.16], [4.33, 10.73, 1.55], [9.95, 5.41, 8.21], [8.57, 0.27, 3.77], [5.98, 8.24, 1.64], [6.31, 0.64, 10.27], [2.88, 4.06, 8.74], [10.41, 8.68, 1.12], [0.19, 3.79, 1.42], [8.73, 3.7, 0.42], [7.81, 4.47, 7.63], [3.09, 6.92, 8.08], [10.17, 6.14, 3.07], [4.1, 9.77, 8.34], [9.5, 2.15, 5.42], [2.15, 1.17, 1.4], [1.59, 10.02, 6.7], [10.09, 5.78, 10.84], [1.67, 2.6, 6.75], [9.82, 1.55, 1.2], [7.06, 6.32, 6.18], [9.51, 5.43, 5.79], [4.45, 2.4, 11.01], [5.76, 4.38, 4.79], [0.63, 7.63, 7.26], [6.38, 0.46, 5.45], [3.91, 9.18, 5.68], [3.61, 4.63, 3.3], [6.53, 3.06, 9.43], [8.8, 8.32, 10.13], [6.57, 1.73, 3.12], [0.03, 3.59, 9.58], [1.56, 9.04, 9.21], [7.49, 5.42, 10.05], [3.6, 8.32, 10.56], [5.45, 5.44, 8.5], [8.07, 10.02, 8.16], [3.36, 6.93, 1.82], [1.03, 6.15, 9.5], [3.95, 2.37, 4.47], [6.48, 10.07, 3.3], [7.97, 9.76, 1.05], [9.88, 10.7, 10.71], [9.59, 10.69, 6.01], [2.9, 10.88, 10.44], [1.28, 5.77, 2.41], [2.94, 4.65, 0.67], [11.11, 0.54, 4.01], [1.72, 8.37, 4.48], [6.42, 8.27, 9.02], [4.52, 1.63, 8.43], [7.55, 5.64, 3.7]], "Si": [[8.61, 6.52, 2.83], [11.12, 4.69, 2.88], [3.11, 9.49, 9.55], [0.78, 9.18, 7.8], [2.44, 3.94, 7.2], [9.31, 9.33, 0.15], [8.61, 5.86, 7.05], [6.37, 5.94, 4.78], [7.98, 8.47, 8.72], [9.84, 3.09, 1.49], [4.18, 3.93, 4.67], [10.8, 5.15, 9.51], [2.84, 10.89, 0.97], [8.57, 5.31, 0.07], [1.58, 6.49, 7.97], [6.95, 0.4, 3.95], [6.73, 4.58, 8.84], [2.86, 5.43, 2.09], [9.74, 0.68, 4.83], [7.21, 9.0, 2.3], [9.4, 10.81, 7.59], [2.35, 9.6, 5.29], [5.36, 1.88, 9.77]]}}, "density": {"method": "The volume that VASP's r²SCAN+rVV10 gave after the learned potential's quench.", "known_error": "It was 4% from the measured density (root mean square) in 45 oxide glasses and dense films.", "g_per_cm3": 3.38}, "thermal_conductivity": {"method": "Calculated by the harmonic theory of Allen and Feldman, in r²SCAN+rVV10 without spin, by our plane-wave PAW DFT code. That relaxed the cell's atoms again at its volume, to 0.003 eV/Å, and found its force constants by perturbation theory, at 500 eV and Γ. They were interpolated to 4×4×4 wavevectors, with the long-ranged forces of the Born charges. A mode's diffusivity sums its couplings to the others by the heat flux, and we gave that sum's delta function a Gaussian's standard deviation of 1.3 meV, which is four spacings of the lower half of the modes. The modes have Bose–Einstein statistics, and the structure is frozen at every temperature. Anharmonicity, the long free paths of sound waves, any electrons' heat and a film's interfaces are left out.", "known_error": "It usually reads low, and it failed its check on films. For about 55 bulk oxide glasses at room temperature, it gave a median 0.8 of the measured value, and 0.65 to 1.1 for eight in ten. About a quarter of those were measured as diffusivities, which we multiplied by our own heat capacities. For 19 oxide and nitride films the median was 0.8 too, but that range was 0.5 to 1.6, and it predicted the changes between one laboratory's films no better than assuming none. In–Zn and In–Ga–Zn oxides read 0.45 to 0.75, and no oxide of Hf or Zr could be checked. Other temperatures are nearly unchecked, and the cold values can be much lower still, as Si₃N₄'s was at 100 K.", "at_300_k_w_per_m_k": 0.721, "along_x_y_and_z_at_300_k_w_per_m_k": [0.743, 0.649, 0.773], "by_temperature_w_per_m_k": {"100 K": 0.391, "150 K": 0.523, "200 K": 0.612, "250 K": 0.675, "300 K": 0.721, "400 K": 0.785, "500 K": 0.825, "600 K": 0.851}}, "dielectric_response": {"method": "Perturbation theory in r²SCAN+rVV10 by our DFT code, on a shifted 2×2×2 mesh, with the ions' part from the harmonic modes at Γ. One soft mode can dominate that part in a cell.", "known_error": "These weren't themselves checked against measurements. In 356 oxide cells both constants were a median 2% above those of a method in VASP, whose static constant erred by about 25% against measured oxides. That one was 1.6 to 1.8 times too high for five of nine films with much La or Zr, and only 0.4 to 0.6 of the four highest measured constants, those of Nb₂O₅, SrTa₂O₆, LaLuO₃ and a bismuth borate.", "electronic_dielectric_constant": 2.8, "static_dielectric_constant": 10.2, "mean_born_charges_e": {"Ca": 2.41, "La": 3.92, "O": -1.84, "Si": 3.19}}, "run_times": ["r²SCAN+rVV10 relaxation, perturbation theory with a field and Allen–Feldman sums in our DFT code (100 atoms): 432 s on 16 vCPUs (AMD EPYC)."]}